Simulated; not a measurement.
{"formula": "HfWMn2", "space_group": "P4/mmm", "property": "Bader charges", "method": {"name": "r²SCAN, with Bader's analysis of the density", "program": "our DFT code", "known_error": "In our tests on over 100 crystals, our DFT code's and VASP's mean charges of an element differed by 0.01 e in the median, and by about 0.3 e at most, in perchlorates, where our DFT code's match a calculation with all the electrons."}, "notes": ["A Bader charge is not an oxidation state: in a salt it's usually smaller, and in an alloy it also counts how the atoms share the space.", "Our own script averages the atoms' charges, and gives any maximum of the density on a bond between two like atoms of a non-metal or metalloid to those atoms.", "Electrons between the atoms, as in an electride, count as an atom's unless the density has a maximum there.", "The values leave out spin–orbit coupling."], "values": {"mean_charges_e": {"Hf": 1.21, "W": 0.04, "Mn": -0.63}, "mean_basin_volumes_Å3": {"Hf": 13.4, "W": 16.2, "Mn": 13.7}}, "structure": {"cell": {"a": 3.04, "c": 6.173}, "sites": [["Hf", "1a", 0, 0, 0], ["W", "1b", 0, 0, 0.5], ["Mn", "2h", 0.5, 0.5, 0.2681]], "relaxed_in": "r²SCAN", "starting_structure": "a calculated one from the Alexandria database"}, "ground_state": {"method": "r²SCAN", "program": "our DFT code", "energy_above_hull_meV_per_atom": 198, "magnetic_order": "none"}, "notes_on_the_results": {"notes": ["The remaining notes are on the crystal's structure and ground state.", "Spin–orbit coupling takes the ground state's density of states at the Fermi level from 0.25 to 0.20 per eV per atom."]}, "run_times": {"this_property": ["Our DFT code, r²SCAN single point with Bader charges (4 atoms, 3,584 k-points): 41 s on 4 vCPUs (Intel Xeon)."]}}